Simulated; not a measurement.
{"formula": "RhPtSb2", "space_group": "P-3m1", "property": "electron–phonon coupling and superconductivity", "method": {"name": "Harmonic phonons and their coupling to the electrons by linear response in PBEsol, with spin–orbit coupling, and then the isotropic Eliashberg equations, with an assumed μ* of 0.13, the conventional value (arXiv:cond-mat/9604124), which we take at the phonons' root mean square energy", "program": "dft", "known_error": "In our tests on 11 heavy superconductors it gave 0.4 to 3.4 times the measured transition temperatures, and typically 0.8 times."}, "notes": ["The mesh of phonons stands for a supercell 11 Å wide. The electrons' smearing of 0.4 eV, with which the phonons were calculated, can hide a weak charge-density wave. For the sums over the Fermi surface, the phonons and their coupling were interpolated onto a much denser mesh.", "Our own script gets the gap at 0 K, which is Δ and not 2Δ, from the isotropic transition by Mitrović's fit, the coherence length from that gap, and the penetration depth from λ and the plasma energy, as means over directions for a crystal without defects.", "It's in PBEsol since we don't run r²SCAN's linear response with spin–orbit coupling."], "caution": "Some of these results are doubtful; see the notes after them.", "structure": {"cell": {"a": 4.073, "c": 5.548}, "sites": [["Rh", "1a", 0, 0, 0], ["Pt", "1b", 0, 0, 0.5], ["Sb", "2d", "1/3", "2/3", 0.2408]], "relaxed_in": "r²SCAN", "starting_structure": "a guess, made by putting other elements into another crystal's structure, and relaxing or resizing it with learned potentials"}, "values": {"electron_phonon_coupling_lambda": 0.66, "lambda_by_the_element_that_moves": {"Rh": 0.16, "Pt": 0.24, "Sb": 0.25}, "three_lowest_branches_share_of_lambda_percent": 58, "most_strongly_coupled_share_of_the_zone_that_gives_half_of_lambda_percent": 40, "superconducting_temperature_K": 2.2, "superconducting_temperature_at_other_mu_star_K": {"0.10": 3.0, "0.16": 1.5}, "superconducting_temperature_anisotropic_K": 2.4, "superconducting_temperature_by_mcmillans_formula_K": 2.4, "superconducting_temperature_by_allen_and_dynes_formula_K": 2.5, "superconducting_gap_meV": 0.33, "gap_spread_percent": 52, "london_penetration_depth_nm": 43, "coherence_length_nm": 290, "sommerfeld_coefficient_with_phonon_enhancement_mJ_per_K2_per_mol_of_formula_units": 7.1, "states_of_both_spins_at_fermi_level_per_eV_per_atom": 0.46, "plasma_energy_eV": 5.9, "root_mean_square_fermi_speed_1e6_m_per_s": 0.76, "coupling_weighted_logarithmic_mean_phonon_energy_meV": 9.5, "coupling_weighted_root_mean_square_phonon_energy_meV": 12, "lambda_times_mean_square_phonon_energy_meV2": 96, "phonon_energy_below_which_half_of_lambda_lies_meV": 8.1, "highest_phonon_energy_meV": 28}, "ground_state": {"method": "r²SCAN", "program": "dft", "energy_above_hull_meV_per_atom": 2, "magnetic_order": "none"}, "notes_on_the_results": {"notes": ["The values aren't for the structure given, but for the one to which it relaxes again in PBEsol without spin–orbit coupling, where its volume is 1.6% smaller.", "The anisotropic transition temperature is from equations that let the gap vary over the Fermi surface, and follow the density of states away from the Fermi level. At a quarter of that temperature, the middle 90% of the states at the Fermi level have gaps of 0.29 to 0.48 meV, a spread of 52% of their mean.", "With an eighth of the points on the mesh for the Fermi surface, λ comes out within 1%, and the transition within 0.1 K. The full mesh's density of states is within 3% of the converged one. The phonons' own mesh wasn't refined. At q = (0.5, 0, 0) and q = (0.5, 0, 0.5) in the reciprocal axes of the cell that is given, where a distortion would double the primitive cell, the phonons are merely interpolated, so an instability there could be missed."]}, "run_times": {"this_property": ["PBEsol single point (4 atoms, 144 k-points): 3 s on 4 vCPUs (Intel Xeon).", "PBEsol relaxation (4 atoms, 486 k-points, 5 steps): 17 s on 4 vCPUs (Intel Xeon).", "PBEsol relaxation (4 atoms, 3,072 k-points, 5 steps): 13 s on 16 vCPUs (Intel Xeon).", "PBEsol+SOC DFPT electron–phonon coupling with its ground state, Boltzmann resistivity and Eliashberg equations (4 atoms, 486 k-points, 18-point q-mesh, 9,216-point fine k- and q-mesh): 30 min on 60 vCPUs (Intel Xeon).", "Together these used 30 vCPU-hours."]}}